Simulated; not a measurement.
{"formula": "C11H11ClN2O4", "space_group": "P2_1", "property": "electric field gradients and quadrupole couplings", "method": {"name": "r²SCAN+rVV10", "program": "dft", "known_error": "In our tests on 74 crystals, 83 quadrupole couplings of various elements lay typically 10% from the measured ones, and within 25% four times in five, though small ones can be far off."}, "notes": ["The gradients are for atoms at rest. Vzz is the tensor's principal value of largest size. A coupling is the size of eQVzz/h, for the isotope's tabulated quadrupole moment Q (Stone, IAEA, INDC(NDS)-0833, 2021). A site's number counts its element's sites in the structure's order.", "Our tests had no ²H, and no ¹⁴N in a molecule. Where water or a CH₃, NH₃ or NH₄ group turns, a measured coupling is an average, and can be far smaller.", "The remaining notes are on the crystal's structure and ground state.", "In a crystal of molecules, the gap in r²SCAN+rVV10 was typically 35 to 45% narrower than by G₀W₀ in our tests."], "caution": "Some of these results are doubtful; see the notes after them.", "values": {"sites": {"C1": {"Vzz_1e21_V_per_m2": 3.69, "asymmetry": 0.33}, "C2": {"Vzz_1e21_V_per_m2": 3.82, "asymmetry": 0.58}, "C3": {"Vzz_1e21_V_per_m2": 3.11, "asymmetry": 0.03}, "C4": {"Vzz_1e21_V_per_m2": -3.72, "asymmetry": 1.0}, "C5": {"Vzz_1e21_V_per_m2": 2.64, "asymmetry": 0.25}, "C6": {"Vzz_1e21_V_per_m2": 2.25, "asymmetry": 0.5}, "C7": {"Vzz_1e21_V_per_m2": 3.67, "asymmetry": 0.28}, "C8": {"Vzz_1e21_V_per_m2": -3.66, "asymmetry": 0.58}, "C9": {"Vzz_1e21_V_per_m2": 3.07, "asymmetry": 0.04}, "C10": {"Vzz_1e21_V_per_m2": 2.58, "asymmetry": 0.27}, "C11": {"Vzz_1e21_V_per_m2": 3.93, "asymmetry": 0.35}, "H1": {"Vzz_1e21_V_per_m2": 2.84, "asymmetry": 0.06, "isotope": "2H", "quadrupole_coupling_size_MHz": 0.196, "highest_NQR_line_MHz": 0.15}, "H2": {"Vzz_1e21_V_per_m2": 2.47, "asymmetry": 0.01, "isotope": "2H", "quadrupole_coupling_size_MHz": 0.17, "highest_NQR_line_MHz": 0.128}, "H3": {"Vzz_1e21_V_per_m2": 2.61, "asymmetry": 0.02, "isotope": "2H", "quadrupole_coupling_size_MHz": 0.18, "highest_NQR_line_MHz": 0.136}, "H4": {"Vzz_1e21_V_per_m2": 3.2, "asymmetry": 0.17, "isotope": "2H", "quadrupole_coupling_size_MHz": 0.221, "highest_NQR_line_MHz": 0.176}, "H5": {"Vzz_1e21_V_per_m2": 2.81, "asymmetry": 0.07, "isotope": "2H", "quadrupole_coupling_size_MHz": 0.194, "highest_NQR_line_MHz": 0.149}, "H6": {"Vzz_1e21_V_per_m2": 2.65, "asymmetry": 0.07, "isotope": "2H", "quadrupole_coupling_size_MHz": 0.183, "highest_NQR_line_MHz": 0.141}, "H7": {"Vzz_1e21_V_per_m2": 3.44, "asymmetry": 0.14, "isotope": "2H", "quadrupole_coupling_size_MHz": 0.238, "highest_NQR_line_MHz": 0.187}, "H8": {"Vzz_1e21_V_per_m2": 2.82, "asymmetry": 0.05, "isotope": "2H", "quadrupole_coupling_size_MHz": 0.195, "highest_NQR_line_MHz": 0.148}, "H9": {"Vzz_1e21_V_per_m2": 2.87, "asymmetry": 0.06, "isotope": "2H", "quadrupole_coupling_size_MHz": 0.198, "highest_NQR_line_MHz": 0.152}, "H10": {"Vzz_1e21_V_per_m2": 3.71, "asymmetry": 0.14, "isotope": "2H", "quadrupole_coupling_size_MHz": 0.257, "highest_NQR_line_MHz": 0.201}, "H11": {"Vzz_1e21_V_per_m2": 3.14, "asymmetry": 0.16, "isotope": "2H", "quadrupole_coupling_size_MHz": 0.217, "highest_NQR_line_MHz": 0.171}, "O1": {"Vzz_1e21_V_per_m2": -14.5, "asymmetry": 0.31, "isotope": "17O", "quadrupole_coupling_size_MHz": 9.0, "highest_NQR_line_MHz": 2.65}, "O2": {"Vzz_1e21_V_per_m2": -18.7, "asymmetry": 0.87, "isotope": "17O", "quadrupole_coupling_size_MHz": 11.6, "highest_NQR_line_MHz": 3.12}, "O3": {"Vzz_1e21_V_per_m2": -18.7, "asymmetry": 0.94, "isotope": "17O", "quadrupole_coupling_size_MHz": 11.6, "highest_NQR_line_MHz": 3.1}, "O4": {"Vzz_1e21_V_per_m2": -14.2, "asymmetry": 0.45, "isotope": "17O", "quadrupole_coupling_size_MHz": 8.79, "highest_NQR_line_MHz": 2.54}, "N1": {"Vzz_1e21_V_per_m2": -6.47, "asymmetry": 0.27, "isotope": "14N", "quadrupole_coupling_size_MHz": 3.2, "highest_NQR_line_MHz": 2.61}, "N2": {"Vzz_1e21_V_per_m2": -6.18, "asymmetry": 0.21, "isotope": "14N", "quadrupole_coupling_size_MHz": 3.05, "highest_NQR_line_MHz": 2.45}, "Cl": {"Vzz_1e21_V_per_m2": 34.7, "asymmetry": 0.13, "Vzz_axis": "towards a neighbouring C", "isotope": "35Cl", "quadrupole_coupling_size_MHz": 68.6, "highest_NQR_line_MHz": 34.4}}}, "structure": {"cell": {"a": 9.061, "b": 4.678, "c": 12.879, "beta": 94.4}, "sites": [["C", "2a", 0.0409, 0, 0.118], ["C", "2a", 0.0978, 0.3342, 0.8568], ["C", "2a", 0.1507, 0.589, 0.5083], ["C", "2a", 0.1514, 0.5144, 0.7009], ["C", "2a", 0.1992, 0.5238, 0.4111], ["C", "2a", 0.2011, 0.4362, 0.5965], ["C", "2a", 0.2422, 0.5099, 0.8727], ["C", "2a", 0.3009, 0.3042, 0.4048], ["C", "2a", 0.2996, 0.2103, 0.5875], ["C", "2a", 0.3505, 0.1443, 0.4916], ["C", "2a", 0.3626, 0.3249, 0.9264], ["H", "2a", 0.073, 0.7627, 0.5154], ["H", "2a", 0.0733, 0.6947, 0.696], ["H", "2a", 0.1027, 0.1299, 0.8972], ["H", "2a", 0.1537, 0.6215, 0.1081], ["H", "2a", 0.1595, 0.6419, 0.3422], ["H", "2a", 0.226, 0.6987, 0.9204], ["H", "2a", 0.2552, 0.9401, 0.0925], ["H", "2a", 0.3346, 0.0812, 0.655], ["H", "2a", 0.4277, -0.0292, 0.4836], ["H", "2a", 0.4538, 0.2568, 0.7903], ["H", "2a", 0.4673, 0.56, 0.1025], ["O", "2a", 0.0405, 0.2634, 0.1141], ["O", "2a", 0.0882, 0.2739, 0.7474], ["O", "2a", 0.276, 0.5883, 0.7705], ["O", "2a", 0.3621, 0.2829, 0.0216], ["N", "2a", 0.16, 0.8386, 0.1067], ["N", "2a", 0.4585, 0.2063, 0.8665], ["Cl", "2a", 0.3709, 0.2279, 0.2861]], "relaxed_in": "r²SCAN+rVV10", "starting_structure": "a measured one from the Crystallography Open Database"}, "ground_state": {"method": "r²SCAN+rVV10", "program": "dft", "energy_above_hull_meV_per_atom": 255, "magnetic_order": "none"}, "notes_on_the_results": {"notes": ["Among the atoms of Cl, Vzz lies along 2 different directions.", "By Löwdin's projections, Cl's p orbital along the axis of Vzz holds 1.27 electrons, and the two across it 1.94 each on average. These counts move charge from anions to cations, so they compare only between sites with like neighbours, and to about 0.03 electron. In our tests such counts followed large changes of a gradient, but not always those of about 10%.", "Where the asymmetry is near 1, Vzz's sign and axis say little.", "The remaining notes are on the crystal's structure and ground state.", "Its volume ends 7% smaller than in the measured structure from which it began. The calculation leaves out thermal and zero-point expansion."]}, "run_times": {"this_property": ["r²SCAN+rVV10 single point with electric field gradients (58 atoms, 72 k-points): 24 s on 16 vCPUs (AMD EPYC).", "r²SCAN+rVV10 single point (58 atoms, 72 k-points): 27 s on 16 vCPUs (AMD EPYC).", "Together these used 14 vCPU-minutes."]}}